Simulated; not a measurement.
{"formula": "CsDyMo2O8", "space_group": "P2/c", "property": "surface energy and band edges", "of": {"face": "(1 0 0)", "termination": "half a plane of Cs, with O at 1.37 Å beneath it as cut"}, "method": {"name": "r²SCAN on a slab, with HSE06 for the band edges that are marked so", "program": "our DFT code", "known_error": "In our tests on ten faces, ionisation energies were on average 0.4 eV off in HSE06 and 0.8 in r²SCAN, and up to 1.1 and 1.7 too low (MgO), and seven faces' affinities 0.3 and 0.4 eV off on average, and up to 0.9 and 1.2; the surface energy is untested."}, "notes": ["The cut leaves half of one plane on each side, and a face that ends in a whole plane can have very different values.", "The cut breaks 24.9 Cs–O (3.12 to 3.57 Å) bonds per nm², for the two new faces together.", "The band edges leave out the 4f levels of Dy, which may really lie in the gap and set the ionisation energy or the affinity.", "The slab is bare and stoichiometric. A learned potential (PET-OMat) chose its cut and starting positions, from which r²SCAN relaxed it, with its middle held. A reconstruction may have been missed.", "The remaining notes are on the crystal's structure and ground state.", "Dy is calculated as trivalent, with its 4f electrons held in the core, so their moment and levels are left out. Its PAW file is pslibrary's, regenerated with an added f projector that was set by agreement with VASP.", "The gap in r²SCAN is usually too narrow, but the 4f levels that are left out, above all Pr's and Tb's, can really lie inside a wide gap, and make the real one narrower still."], "structure": {"cell": {"a": 9.664, "b": 5.029, "c": 7.977, "beta": 93.07}, "sites": [["Cs", "2e", 0, 0.062, 0.25], ["Dy", "2f", 0.5, 0.9987, 0.25], ["Mo", "4g", 0.3066, 0.479, 0.4871], ["O", "4g", 0.1423, 0.3879, 0.9741], ["O", "4g", 0.3162, 0.2596, 0.3132], ["O", "4g", 0.3161, 0.2635, 0.6639], ["O", "4g", 0.4343, 0.2494, 0.9958]], "relaxed_in": "r²SCAN", "starting_structure": "a calculated one from the Materials Project", "slab": {"atoms": 144, "thickness_A": 29.0, "surface_cell": {"a": 7.98, "b": 10.06, "gamma": 90.0}}}, "values": {"surface_energy_J_per_m2": 0.2, "ionisation_energy_eV": 5.2, "electron_affinity_eV": 1.27, "ionisation_energy_hse06_eV": 5.97, "electron_affinity_hse06_eV": 0.96, "gap_at_face_eV": 3.93, "tensile_surface_stress_averaged_over_directions_N_per_m": -0.2, "outer_atoms_move_out_from_slab_middle_A": {"Cs": -0.43}}, "ground_state": {"method": "r²SCAN", "program": "our DFT code", "energy_above_hull_meV_per_atom": 0, "magnetic_order_without_4f_moments": "none"}, "run_times": {"this_property": ["The learned potential PET-OMat, first guess at the structure, which DFT may not use (24 atoms): 11 s on 4 vCPUs (AMD EPYC).", "The learned potential PET-OMat, screening and relaxations of candidate slabs, 3 runs (at most 128 atoms): from 3.4 min (1 face) to 15 min (15 faces) on 16 vCPUs (AMD EPYC), summing to 22 min.", "Our DFT code, r²SCAN relaxation in a fixed cell, 6 runs (cell with vacuum): from 41 s (48 atoms, 8 k-points, 7 steps) to 1.8 min (144 atoms, 6 k-points, 2 steps) on 16 vCPUs (Intel Xeon), summing to 7.0 min.", "Our DFT code, r²SCAN single point, 10 runs: from 12 s (48 atoms, 18 k-points) to 79 s (144 atoms, 6 k-points, cell with vacuum) on 16 vCPUs (Intel Xeon), summing to 5.4 min.", "Our DFT code, r²SCAN single point, 2 runs (24 atoms): 22 s (40 k-points) and 22 s (32 k-points) on 4 vCPUs (Intel Xeon).", "Our DFT code, r²SCAN single point with band energies, 3 runs (cell with vacuum): from 99 s (72 atoms, 8 k-points, bands at 22 k-points) to 3.4 min (144 atoms, 6 k-points, bands at 14 k-points) on 16 vCPUs (Intel Xeon), summing to 6.7 min.", "Our DFT code, r²SCAN single point with band energies, 2 runs (24 atoms, bands at 1 k-point): 13 s (18 k-points) and 15 s (24 k-points) on 4 vCPUs (Intel Xeon).", "Our DFT code, HSE06 single point with band energies (24 atoms, 18 k-points, bands at 2 k-points): 2.8 min on 16 vCPUs (Intel Xeon).", "Our DFT code, HSE06 single point (96 atoms, 4 k-points, cell with vacuum): 4.8 h on 32 vCPUs (Intel Xeon).", "Our DFT code, HSE06 single point, 2 runs (48 atoms, 3 k-points, cell with vacuum): 8.2 to 12 min each on 16 vCPUs.", "Together these used 171 vCPU-hours.", "These runs were for 3 cuts of its faces together."]}}